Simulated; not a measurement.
{"formula": "CuPtF6", "space_group": "Cc", "property": "lattice thermal conductivity", "of": {"temperature_K": 600}, "method": {"name": "the phonons' Boltzmann equation with three-phonon, four-phonon and isotope scattering but none by spins, and wave-like tunnelling between branches, on forces from r²SCAN", "program": "The DFT code, phono3py 4.13 and FourPhonon 1.3, with our own scripts for the force constants", "known_error": "In our test of r²SCAN near 300 K on 7 crystals with such strongly damped phonons, it was typically a factor of 1.4 from the measured value, and mostly too low. None of those was a metal or a magnet, or held hydrogen."}, "notes": ["The crystal is taken as perfectly ordered, and any mixing of its elements on one kind of site, as in a solid solution, would usually lower the conductivity, and greatly if their masses differ widely.", "The conductivity is a mean over directions, for the perfect lattice as it is at 0 K, whether or not that survives to this temperature.", "The force constants were fitted to the forces in 70 randomly displaced supercells, with Born charges found by perturbation theory with PBEsol+U, on the crystal as relaxed in that, with a U of 7 eV on Cu.", "The forces are those of the ferromagnetic state that was calculated, at 0 K. Heat that the spins carry is left out, and so is their scattering of phonons. That scattering would lower the lattice's part, above all where the spins are disordered. In our test at 300 K, MnF₂, MnO and MnTe, and NiO and Fe₂O₃ with a U, came out at 0.7 to 1.4 times their measured conductivities, but Cr₂O₃ at 3.4 times.", "The strongest bonds set the cubic forces' share, which says little of a loosely held atom.", "The carriers' medians are weighted by the heat that each mode carries, and that of the free path needn't be the product of the other two. These medians follow whichever modes still carry the heat, so more scattering can raise them.", "Branches are counted from the lowest at each wavevector.", "The phonons' mesh has 450 wavevectors, and a listed mode's share of the heat is that of all its equivalent wavevectors together. The modes nearest Γ also stand for the longer waves that the mesh misses, so their shares, and those of the lowest frequencies, depend on the mesh. The four-phonon rates are sampled at random, so the lifetime and share of a mode that is scattered mostly that way can be far off.", "Tunnelling between branches is in the conductivity, and is left out of the shares of the heat and of the medians.", "The heat capacity and the diffusivity too are the vibrations' alone.", "Wavevectors q are in the reciprocal axes of the conventional cell.", "The values leave out spin–orbit coupling.", "The remaining notes are on the crystal's structure and ground state.", "r²SCAN can choose the wrong magnetic order, or give one to a crystal that really has none."], "caution": "Some of these results are doubtful; see the notes after them.", "values": {"conductivity_W_per_m_K": 1.7, "conductivity_by_axis_W_per_m_K": {"a": 1.7, "b": 1.7, "c": 1.7}, "isotopically_pure_conductivity_W_per_m_K": 1.7, "conductivity_in_100_nm_grains_W_per_m_K": 1.5, "conductivity_by_axis_within_one_100_nm_grain_W_per_m_K": {"a": 1.5, "b": 1.5, "c": 1.6}, "frequency_below_which_heat_is_carried_in_100_nm_grains_cm-1": {"50%": 58, "90%": 175}, "percent_of_heat_by_the_lowest_three_branches_in_100_nm_grains": 60, "lattice_thermal_diffusivity_mm2_per_s": 0.51, "isochoric_heat_capacity_MJ_per_m3_K": 3.28, "heat_carriers": {"median_free_path_nm": 5.7, "median_speed_km_per_s": 1.9, "median_lifetime_ps": 2.9, "percent_of_heat_capacity_that_carries_half_the_heat": 1.6}, "frequency_below_which_heat_is_carried_cm-1": {"50%": 54, "90%": 164}, "percent_of_heat_by_frequency_cm-1": {"0 to 25": 14, "25 to 50": 31, "50 to 75": 26, "75 to 100": 12, "100 to 125": 3, "125 to 150": 2, "150 to 175": 3, "175 to 200": 2, "200 to 225": 1, "225 to 250": 1, "over 250": 4}, "percent_of_heat_by_branch": {"1": 19, "2": 24, "3": 21, "4": 10, "5": 8, "6": 4, "7 to 48": 15}, "modes_that_carry_the_most_heat": [{"branch": 3, "at": "q = (0, 0, 1/5)", "equivalent_wavevectors": 2, "frequency_cm-1": 29, "speed_km_per_s": 4.0, "lifetime_ps": 14, "percent_of_heat": 3.2}, {"branch": 3, "at": "q = (1/9, 0, 0)", "equivalent_wavevectors": 2, "frequency_cm-1": 26, "speed_km_per_s": 3.4, "lifetime_ps": 17, "percent_of_heat": 3.1}, {"branch": 3, "at": "q = (0, 1/5, 0)", "equivalent_wavevectors": 2, "frequency_cm-1": 27, "speed_km_per_s": 3.3, "lifetime_ps": 13, "percent_of_heat": 2.2}, {"branch": 3, "at": "q = (1/9, 1/5, 0)", "equivalent_wavevectors": 4, "frequency_cm-1": 37, "speed_km_per_s": 3.2, "lifetime_ps": 7.5, "percent_of_heat": 2.1}, {"branch": 1, "at": "q = (0, 1/5, 0)", "equivalent_wavevectors": 2, "frequency_cm-1": 15, "speed_km_per_s": 1.9, "lifetime_ps": 28, "percent_of_heat": 1.8}, {"branch": 2, "at": "q = (1/9, 0, 0)", "equivalent_wavevectors": 2, "frequency_cm-1": 15, "speed_km_per_s": 2.0, "lifetime_ps": 28, "percent_of_heat": 1.8}, {"branch": 2, "at": "q = (0, 1/5, 1/5)", "equivalent_wavevectors": 4, "frequency_cm-1": 20, "speed_km_per_s": 1.9, "lifetime_ps": 13, "percent_of_heat": 1.3}, {"branch": 2, "at": "q = (0, 1/5, 0)", "equivalent_wavevectors": 2, "frequency_cm-1": 20, "speed_km_per_s": 2.5, "lifetime_ps": 12, "percent_of_heat": 1.3}], "heat_capacity_weighted_anharmonic_linewidth_percent_of_frequency": 7.1, "cubic_forces_at_classical_thermal_displacements_percent_of_harmonic": 25, "four_phonon_percent_of_heat_carrying_phonons_scattering": 17, "tunnelling_percent_of_conductivity": 32}, "structure": {"cell": {"a": 4.86, "b": 8.463, "c": 9.296, "beta": 90.16}, "sites": [["Cu", "4a", 0, 0.1677, 0], ["Pt", "4a", 0.0138, 0.4823, 0.7496], ["F", "4a", 0.1714, 0.3164, 0.8745], ["F", "4a", 0.1799, 0.355, 0.3713], ["F", "4a", 0.1938, 0.012, 0.3707], ["F", "4a", 0.3429, 0.1747, 0.1251], ["F", "4a", 0.3452, 0.4833, 0.6263], ["F", "4a", 0.3617, 0.1461, 0.6293]], "relaxed_in": "r²SCAN", "starting_structure": "a calculated one from the Alexandria database"}, "ground_state": {"method": "r²SCAN", "program": "dft", "energy_above_hull_meV_per_atom": 0, "magnetic_order": "ferromagnetic", "kind_of_order_is_decided_in_this_method": false}, "notes_on_the_results": {"notes": ["The conductivity would be 15% higher without four-phonon scattering, and 1% lower in the relaxation-time approximation.", "Our own correction for the longest sound waves, which phono3py's mesh samples poorly, gives 8% of the conductivity.", "The grains' walls are taken to scatter every phonon. The conductivity in grains includes 0.53 W/(m K) of tunnelling, which was calculated again with the walls' scattering added to the modes' widths. The values by axis within one grain include tunnelling.", "Tunnelling isn't calculated again for the mean values without four-phonon scattering and with one isotope of each element, but is held at 0.53 W/(m K).", "By the fitted force constants, the lowest optical mode at Γ is 37 cm⁻¹, moving the atoms mostly along a, with 63% of its kinetic energy on Pt and 35% on F; and the lowest mode of the waves that double the cell, at q = (0, 0, 1/2), is 24 cm⁻¹, moving the atoms mostly along a, with 56% of its kinetic energy on Pt, 32% on F and 13% on Cu. Under 40 cm⁻¹ the fit can be off by tens of cm⁻¹, and can hide a weak instability. A mode can be low because its atoms are heavy, so these shares needn't show which atom is held most loosely.", "At 600 K its phonons are strongly damped. Heat then also shifts their frequencies, which is left out, and can change the value by a third or more.", "A separate calculation of its harmonic spectrum, by frozen waves, found no imaginary mode at its own wavevectors.", "The remaining notes are on the crystal's structure and ground state.", "The crystal's relaxation began in space group P-31c with 16 atoms in the primitive cell, and didn't keep that symmetry.", "Without a U, the gap in r²SCAN of a compound with moments on an open d shell can be several times too narrow."]}, "run_times": {"this_property": ["Drawing of randomly displaced supercells: 4 s on 4 vCPUs (AMD EPYC).", "r²SCAN single point, 74 runs (spin-polarised): from 25 s (128 atoms, 4 k-points) to 4.5 min (160 atoms, 9 k-points) on 16 vCPUs, summing to 1.7 h.", "PBEsol+U single point, 2 runs (32 atoms, 24 k-points, spin-polarised): 14 to 86 s each on 4 vCPUs.", "PBEsol+U single point, 2 runs (spin-polarised): 18 s (16 atoms, 240 k-points) and 44 s (32 atoms, 96 k-points) on 16 vCPUs (AMD EPYC).", "PBEsol+U search for the lowest filling of the orbitals (32 atoms, 12 k-points, spin-polarised, light settings): 3.8 min on 4 vCPUs (AMD EPYC).", "PBEsol+U relaxation (32 atoms, 24 k-points, spin-polarised, 9 steps): 54 s on 16 vCPUs (Intel Xeon).", "PBEsol+U single point with band energies, 2 runs (16 atoms, 240 k-points, spin-polarised): 30 s (bands at 40 k-points) and 53 s (bands at 106 k-points) on 16 vCPUs (Intel Xeon).", "PBEsol+U DFPT permittivity and Born charges with their ground state (16 atoms, 120 k-points, further k-points of its own for the field's response, spin-polarised): 60 s on 16 vCPUs (AMD EPYC).", "phono3py and FourPhonon, phonon Boltzmann transport with three-phonon scattering and randomly sampled four-phonon processes, after a fit of force constants to given forces (16 atoms, 450 three-phonon q-points): 9.6 min on 16 vCPUs (Intel Xeon).", "Together these used 31 vCPU-hours."]}}